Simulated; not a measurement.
{"property": "how strain changes a point defect's energies", "host": "rock-salt ZrN", "formula": "ZrN", "defect": "Zn on a site of Zr", "symbol": "Zn_Zr", "method": "Plane-wave PAW DFT, in a supercell of 128 sites with 6×6×6 k-points, Methfessel–Paxton smearing of 0.2 eV and the defect's own symmetry, at 0 K and without vibrations, dispersion or spin–orbit coupling. It started on that site and was rattled and relaxed, and no other site was searched. PBEsol relaxed the atoms to 0.005 eV/Å without strain, and to 0.01 at each strain of the series. r²SCAN and RPBE each moved the atoms again, without strain. Each method has its own lattice and elastic constants, and its cutoff's middle is 510 eV in PBEsol, 570 eV in r²SCAN and 510 eV in RPBE. Each relaxed cell was searched for lower electronic states of that symmetry. A strained one starts from the unstrained structure and magnetic order, so another form may come lower under strain. Dipoles come from the stress less the perfect supercell's, averaged over the defect's own symmetry.", "known_error": "On about 4×4×4 k-points the main method (PBEsol, or RPBE in Fe, Co and Ni) missed 63 measured volumes of solutes and vacancies in elemental metals by just over 25% of their mean size on average, with every clear sign right, which narrowly fails a mark that was set beforehand. It was worst in iron and for both vacancies that were checked, whose contractions came out about twice the measured ones. No compound was checked. The series' departures from straight lines depend on the k-mesh, and are unsure.", "definitions": "Strain and stress are positive in tension. The conventional cell's a lies along x and its b in the plane of x and y, and tensors are listed as xx, yy, zz, yz, xz and xy. The elastic dipole is minus the formation energy's slope in the strain, with the atoms' chemical potentials fixed. The relaxation volume is that energy's slope in the pressure, where 1 Å³ is 6.24 meV/GPa. It's the crystal's change of volume at a fixed number of sites. An atom's listed neighbours are only its nearest, and may leave out bonds that are over about a tenth longer. Under biaxial strain the crystal is a film on the named plane with a free face, and under uniaxial stress a bar along the named direction with free sides, both by linear elasticity.", "notes": [], "host_crystal": {"space_group": "Fm-3m", "a_b_c_Å": {"PBEsol": [4.552, 4.552, 4.552], "r²SCAN": [4.586, 4.586, 4.586], "RPBE": [4.619, 4.619, 4.619]}, "volume_per_atom_Å3": {"PBEsol": 11.79, "r²SCAN": 12.06, "RPBE": 12.32}, "bulk_modulus_GPa": {"PBEsol": 269, "r²SCAN": 262, "RPBE": 237}, "elastic_constants_in_PBEsol_GPa": {"C11": 582, "C12": 112, "C44": 124}}, "structure_in_PBEsol": {"point_group_within_0.04_Å": "m-3m", "in_words": "One Zn has 6 N at 2.27 Å, and lies on a site of Zr, which in the perfect crystal has 6 neighbours at a mean 2.28 Å.", "nearest_atoms_Å": ["Zn 0.00 0.00 0.00", "N 2.27 0.00 0.00", "N 0.00 0.00 -2.27", "N 0.00 0.00 2.27", "N 0.00 -2.27 0.00", "N 0.00 2.27 0.00", "N -2.27 0.00 0.00"]}, "Bader_charges_and_volumes_in_PBEsol": "Zn +1.06 e and 9.6 Å³; the perfect host's N -1.87 e and 12.0 Å³; the perfect host's Zr +1.87 e and 11.6 Å³", "elastic_dipole_eV": {"PBEsol": [-3.9, -3.9, -3.9, 0.0, 0.0, 0.0], "r²SCAN": [-4.2, -4.2, -4.2, 0.0, 0.0, 0.0], "RPBE": [-3.0, -3.0, -3.0, 0.0, 0.0, 0.0]}, "relaxation_volume_Å3": {"PBEsol": -2.3, "r²SCAN": -2.6, "RPBE": -2.0}, "slopes_of_the_formation_energy": {"meV_per_%_of_biaxial_strain": {"(0 0 1)": {"PBEsol": 63, "r²SCAN": 66, "RPBE": 46}}, "meV_per_%_of_strain_under_uniaxial_stress": {"[1 0 0]": {"PBEsol": 26, "r²SCAN": 27, "RPBE": 19}}}, "agreement_of_the_methods": "Each of the defect's volumes and slopes has 3 methods. Of the 3 that aren't close to zero, they agree on every sign, and their range is a median 30% of the largest size.", "series_in_PBEsol": {"hydrostatic_pressure": {"volume_change_%": [-1.5, 0.0, 1.5], "pressure_GPa": [4.17, 0.0, -3.89], "defect": {"change_in_formation_energy_meV": [-62, 0, 55], "mean_distance_from_Zn_to_its_6_nearest_N_Å": [2.251, 2.266, 2.281]}}, "biaxial_strain_on_(0 0 1)": {"strain_%": [-2.0, -1.0, 0.0, 1.0, 2.0], "stress_GPa": [-14.84, -6.95, 0.0, 6.1, 11.43], "volume_change_per_unit_strain": 1.61, "defect": {"change_in_formation_energy_meV": [-188, -79, 0, 46, 63], "mean_distance_from_Zn_to_its_6_nearest_N_Å": [2.236, 2.251, 2.266, 2.282, 2.299]}}, "uniaxial_stress_along_[1 0 0]": {"strain_%": [-1.0, 0.0, 1.0], "stress_GPa": [-5.77, 0.0, 5.15], "volume_change_per_unit_strain": 0.68, "defect": {"change_in_formation_energy_meV": [-36, 0, 18], "mean_distance_from_Zn_to_its_6_nearest_N_Å": [2.26, 2.266, 2.273]}}}, "run_times": ["PBEsol relaxation, in the DFT code (128 atoms): 81 s on 32 vCPUs (Intel Xeon).", "PBEsol relaxation and search for lower states of the perfect supercell, in the DFT code (128 atoms): 114 s on 32 vCPUs (Intel Xeon).", "PBEsol relaxation and search for lower states, in the DFT code (128 atoms): 1,425 s on 32 vCPUs (Intel Xeon).", "PBEsol relaxations and searches for lower states under strain of the perfect supercell, in the DFT code, 3 runs (128 atoms): 236 to 870 s each on 32 vCPUs (AMD EPYC, Intel Xeon).", "PBEsol relaxations and searches for lower states under strain, in the DFT code, 3 runs (128 atoms): 389 to 1,631 s each on 32 vCPUs (AMD EPYC).", "r²SCAN relaxation and search for lower states of the perfect supercell, in the DFT code (128 atoms): 167 s on 32 vCPUs (Intel Xeon).", "r²SCAN relaxation and search for lower states, in the DFT code (128 atoms): 853 s on 32 vCPUs (Intel Xeon).", "RPBE relaxation and search for lower states of the perfect supercell, in the DFT code (128 atoms): 165 s on 32 vCPUs (Intel Xeon).", "RPBE relaxation and search for lower states, in the DFT code (128 atoms): 549 s on 32 vCPUs (Intel Xeon)."]}